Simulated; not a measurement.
{"formula": "V12PdSi3", "space_group": "Pmmm", "property": "electric field gradients and quadrupole couplings", "method": {"name": "r²SCAN", "program": "our DFT code", "known_error": "In our tests on 74 crystals, none a known magnet or with a U, 83 quadrupole couplings lay typically 10% from the measured ones, but small ones can be far off, and in four salts with nearly degenerate d orbitals Fe's Mössbauer splittings were mostly 1.6 to 3 times too large."}, "notes": ["The gradients are for atoms at rest. Vzz is the tensor's principal value of largest size. A coupling is the size of eQVzz/h, for the isotope's tabulated quadrupole moment Q (Stone, IAEA, INDC(NDS)-0833, 2021). A site's number counts its element's sites in the structure's order.", "The gradient at Pd is what is left of large parts that cancel. In our repeats of gradients over 0.3 × 10²¹ V/m² that passed our other checks, our DFT code's and VASP's sizes differed by over a quarter at 3 of 36 sites of Pd and 12 of 55 of Pt.", "The gradients are those of the magnetic state, whose order, uneven filling of the orbitals or slight distortion can give a site a gradient or an asymmetry that the structure's symmetry forbids. Where it makes a site's atoms differ, the largest is given. An NQR line leaves out the hyperfine field of that order, which would split it."], "caution": "Some of these results are doubtful; see the notes after them.", "structure": {"cell": {"a": 4.702, "b": 4.707, "c": 9.398}, "sites": [["V", "2m", 0, 0.2467, 0], ["V", "2n", 0, 0.25, 0.5], ["V", "2s", 0.5, 0, 0.1213], ["V", "2s", 0.5, 0, 0.3695], ["V", "4x", 0.2461, 0.5, 0.2553], ["Pd", "1f", 0.5, 0.5, 0], ["Si", "1h", 0.5, 0.5, 0.5], ["Si", "2q", 0, 0, 0.2521]], "relaxed_in": "r²SCAN", "starting_structure": "a calculated one from the Alexandria database"}, "values": {"sites": {"V1": {"Vzz_1e21_V_per_m2": -1.54, "asymmetry": 0.3, "Vzz_axis": "along a", "isotope": "51V", "quadrupole_coupling_size_MHz": 1.94, "highest_NQR_line_MHz": 0.411}, "V2": {"Vzz_1e21_V_per_m2": 2.62, "asymmetry": 0.49, "Vzz_axis": "along b (towards a neighbouring V)", "isotope": "51V", "quadrupole_coupling_size_MHz": 3.3, "highest_NQR_line_MHz": 0.689}, "V3": {"Vzz_1e21_V_per_m2": 3.09, "asymmetry": 0.49, "Vzz_axis": "along c (towards a neighbouring V)", "isotope": "51V", "quadrupole_coupling_size_MHz": 3.88, "highest_NQR_line_MHz": 0.811}, "V4": {"Vzz_1e21_V_per_m2": -1.16, "asymmetry": 0.83, "Vzz_axis": "along b", "isotope": "51V", "quadrupole_coupling_size_MHz": 1.45, "highest_NQR_line_MHz": 0.288}, "V5": {"Vzz_1e21_V_per_m2": 1.85, "asymmetry": 0.21, "Vzz_axis": "along a (towards a neighbouring V)", "isotope": "51V", "quadrupole_coupling_size_MHz": 2.32, "highest_NQR_line_MHz": 0.495}, "Pd": {"Vzz_1e21_V_per_m2": -2.89, "asymmetry": 0.07, "isotope": "105Pd", "quadrupole_coupling_size_MHz": 46.1, "highest_NQR_line_MHz": 13.8}, "Si1": {"Vzz_1e21_V_per_m2": 0.69, "asymmetry": 0.98}, "Si2": {"Vzz_1e21_V_per_m2": -0.04, "asymmetry": 0.72}}}, "ground_state": {"method": "r²SCAN", "program": "our DFT code", "energy_above_hull_meV_per_atom": 9, "magnetic_order": "antiferromagnetic", "kind_of_order_is_decided_in_this_method": false}, "notes_on_the_results": {"notes": ["By Löwdin's projections, V2's d orbitals hold 4.07 electrons, and dxy + dx²−y² − (dxz + dyz)/2 − dz² is −0.15, with z along the axis of Vzz; V3's d orbitals hold 4.05 electrons, and dxy + dx²−y² − (dxz + dyz)/2 − dz² is −0.33, with z along the axis of Vzz; V5's d orbitals hold 4.05 electrons, and dxy + dx²−y² − (dxz + dyz)/2 − dz² is −0.19, with z along the axis of Vzz. These counts move charge from anions to cations, so they compare only between sites with like neighbours, and to about 0.03 electron. A positive imbalance makes Vzz more positive, but uneven p orbitals, which aren't counted, often outweigh it.", "At Pd, Si1 and Si2, a coarser mesh of k-points may change the gradient by up to a quarter, or by 0.04 × 10²¹ V/m² where it is small.", "Where the asymmetry is near 1, Vzz's sign and axis say little.", "The remaining notes are on the crystal's structure and ground state.", "The magnetic order is undecided, since the lowest states are too close to rank with confidence. DFT often gives a metal weak moments that the real one lacks, so this one's may not be real."]}, "run_times": {"this_property": ["Our DFT code, r²SCAN single point with electric field gradients, 2 runs (16 atoms, spin-polarised): 2.6 min (448 k-points) and 5.2 min (900 k-points) on 16 vCPUs (AMD EPYC).", "Our DFT code, r²SCAN single point (16 atoms, 448 k-points, spin-polarised): 3.7 min on 16 vCPUs (AMD EPYC).", "Together these used 3.1 vCPU-hours."]}}